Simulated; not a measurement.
{"formula": "Ta2O5", "space_group": "Cm", "property": "point defect", "of": {"defect": "S on O's site", "site": ["O", "2a", 0.5946, 0, 0.3662]}, "method": {"name": "DD-RSH-CAM supercell at one k-point, with the atoms held where r²SCAN left them after a search in PBEsol, and corrected for its size", "program": "VASP 6.6.1, with our DFT code for the band gap and the permittivities, and pydefect 0.10.1 for the correction"}, "notes": ["The remaining notes are on the crystal's structure and ground state.", "In a wide-gap oxide of Ti, V, Nb, Ta, Mo or W, the gap in r²SCAN is typically 0 to 15% below the measured edge of absorption, by our tests."], "caution": "Some of these results are doubtful; see the notes after them.", "structure": {"cell": {"a": 12.646, "b": 6.989, "c": 7.149, "beta": 121.84}, "sites": [["Ta", "2a", 0, 0, 0], ["Ta", "2a", 0.0483, 0, 0.5536], ["Ta", "2a", 0.4796, 0, 0.4523], ["Ta", "2a", 0.5438, 0, 0.0457], ["Ta", "4b", 0.2739, 0.2641, 0.0405], ["O", "2a", 0.0739, 0, 0.3191], ["O", "2a", 0.3158, 0, 0.161], ["O", "2a", 0.5091, 0, 0.7393], ["O", "2a", 0.5946, 0, 0.3662], ["O", "2a", 0.7285, 0, 0.1449], ["O", "2a", 0.8262, 0, 0.9457], ["O", "2a", 0.9562, 0, 0.7042], ["O", "4b", 0.1249, 0.208, 0.0603], ["O", "4b", 0.165, 0.1949, 0.737], ["O", "4b", 0.4238, 0.2005, 0.9943], ["O", "4b", 0.4255, 0.269, 0.3751]], "relaxed_in": "r²SCAN", "starting_structure": "a calculated one from the Materials Project"}, "values": {"host_band_gap_eV": 5.78, "stable_charges": [4, 0], "further_charges_may_be_stable": true, "transition_levels": [{"charges": "+4/0", "above_valence_band_eV": 2.94, "below_conduction_band_eV": 2.83}]}, "ground_state": {"method": "r²SCAN", "program": "our DFT code", "energy_above_hull_meV_per_atom": 56, "magnetic_order": "none"}, "notes_on_the_results": {"notes": ["Charges from +4 to −2 were calculated, in a supercell of 84 atoms whose images lie 10.0 Å apart. There, at one mean-value k-point, away from Γ, VASP relaxed 28 defect structures with PBEsol, and then, with r²SCAN, the best at each charge that the defect held. A relaxation stops, often at its first step in the second functional, once it is predicted to gain under 4 meV more in the first or 8 meV in the second, and that gain is counted. One that runs out of steps may have up to 50 meV left. The size correction (after Kumagai and Oba) uses a static permittivity of 22 to 33 by axis. Of three sites it is on the one that is lowest at a charge of 0, by 1.12 and 2.35 eV in PBEsol. Its other charges were started only there, and on another site its levels may differ. Of the eleven sites that O has, only three were calculated.", "VASP then ran DD-RSH-CAM on five of the defect's structures and on the perfect cell, with the atoms held. Those are the states that were stable in r²SCAN or might become so, and the hybrid hasn't tested any other charge. The valence-band top is the perfect cell's highest level, moved by r²SCAN's step from its k-point to the true top, and the gap of 5.8 eV is DD-RSH-CAM's by our DFT code. These values leave out spin–orbit coupling, which narrows the ground state's gap by 0.04 eV. DD-RSH-CAM's share of exact exchange falls from 100% at short range to 21% at long range, which is the inverse of the crystal's electronic permittivity, and is half way between at 0.4 Å. Where a band edge is made of d levels whose shell isn't full, DD-RSH-CAM's gap can be far too wide: by 1 to 3 eV in the monoxides from MnO to NiO (Liu et al., 2020, J. Phys.: Condens. Matter 32, 015502). In our tests it is 0.7 eV too wide in TiO₂, whose shell is empty, and in LiCoO₂, whose cobalt has no moment, it is 6.5 eV where HSE06 gives 4.2.", "As the Fermi level rises through the gap, the defect's charge goes from +4 to 0. (+4/0) lies 2.94 eV above the valence-band top and 2.83 eV below the conduction-band bottom. It takes more than one electron at once (negative U), and there the charge +3 lies 0.45 eV higher, +2 lies 0.62 eV higher and +1 lies 0.64 eV higher. No negative state was found to be stable in the gap.", "Counting from the valence-band top, the study from r²SCAN's energies, in HSE06's gap of 4.6 eV, has (+4/0) at 2.14 eV. That puts (+4/0) 2.50 eV below HSE06's conduction-band bottom.", "At a charge of 0, it has 2 Ta at 2.27 to 2.51 Å, where O had 2 Ta at 1.85 to 2.03 Å, and lies 0.6 Å off the site. At a charge of +4, it has 2 O at 1.64 to 1.70 Å, where O had 2 Ta at 1.85 to 2.03 Å (of which 2 Ta are now 3.13 to 3.47 Å away), and lies 2.0 Å off the site, and one O atom has moved 2.6 Å towards the defect's site.", "At a charge of +3, DD-RSH-CAM leaves a force of 1.4 eV/Å, net of any in the perfect cell, on an atom of a localised state that misses being stable by 0.45 eV, so that state might gain up to some tenths of an eV by relaxing.", "No charge more positive than +4 was calculated, though it may reach one, so a level may be missing. At a charge of +4 it has moved so far that it is really an interstitial beside a vacancy. An electron that might trap itself beside it wasn't sought. Only the nearest neighbours are listed, so longer bonds may be left out.", "The remaining notes are on the crystal's structure and ground state.", "The crystal lies 56 meV per atom above another structure of this formula, one built by analogy with a form of Nb₂O₅, in space group C2/c.", "Another structure of this formula, one from the Materials Project in space group C2/m, lies 42 meV per atom below the crystal."], "on_the_method": {"known_error": "This sort of defect wasn't checked systematically, but donors' levels deeper than 0.1 eV were 0.4 eV from measured ones on average, and anion vacancies' 0.2 eV."}}, "run_times": {"this_property": ["Our DFT code, r²SCAN DFPT permittivity and Born charges with their ground state (21 atoms, 48 k-points, further k-points of its own for the field's response): 20 s on 16 vCPUs (AMD EPYC).", "Our DFT code, RPA@r²SCAN dielectric matrix at one q-point with its ground state (21 atoms, 4 k-points, 1,120 empty bands, 150 eV screening cutoff): 36 s on 16 vCPUs (AMD EPYC).", "Our DFT code, DD-RSH-CAM single point (21 atoms, 3×3×3 k-mesh): 98 s on 16 vCPUs (AMD EPYC).", "Our DFT code, DD-RSH-CAM's screened stand-in single point with band energies (21 atoms, 3×3×3 k-mesh, bands at 6 k-points): 2.8 min on 16 vCPUs (AMD EPYC).", "Our DFT code, r²SCAN single point (21 atoms, 48 k-points): 16 s on 4 vCPUs (AMD EPYC).", "Our DFT code, HSE06 single point with band energies (21 atoms, 3×3×3 k-mesh, bands at 6 k-points): 1.9 min on 16 vCPUs (AMD EPYC).", "Our DFT code, r²SCAN single point with band energies (21 atoms, 75 k-points, bands at 4 k-points): 26 s on 4 vCPUs (AMD EPYC).", "Our DFT code, r²SCAN DFPT Γ-point phonons, permittivity and Born charges with their ground state (21 atoms, 48 k-points, further k-points of its own for the field's response): 69 s on 16 vCPUs (AMD EPYC).", "pydefect, finite-size charge corrections, 30 runs: 2 to 5 s each on 4 vCPUs, summing to 75 s.", "Its runs, timed or not, include those on the perfect crystal, and the semilocal search for the defect's structures."]}}